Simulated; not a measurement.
{"formula": "RbAuS", "space_group": "Cmcm", "property": "phonon spectrum", "method": {"name": "harmonic phonons by finite displacements in r²SCAN+rVV10", "program": "The DFT code for the forces and phonopy 4.13 for the interpolation, with our own scripts for the force constants and sums", "known_error": "In our tests of r²SCAN on insulators without moments, the highest optical frequency at Γ, without any longitudinal shift, was typically 1.3% from the measured one (91 crystals) and the entropy at 298 K 1.2% (62), with nine in ten within about 6 and 4%, but one soft polar mode was 30% too low."}, "notes": ["The force constants are from frozen waves at 10 distinct wavevectors, on a superlattice that is at least 13 Å across.", "The LO–TO splitting is from Born charges and ε∞ found by perturbation theory with r²SCAN.", "The optical frequencies at Γ are without the shift of the longitudinal modes.", "The sums over the modes are given whether or not the crystal survives to each temperature, and leave out anharmonicity and thermal expansion.", "An instability between the calculated wavevectors could be missed, as could a weak one to a uniform strain.", "The Debye temperature is that of a Debye spectrum with the same mean frequency, and can lie far from the usual one, which rests on the sound waves.", "The dispersion's lines are in the reciprocal axes of the conventional cell, and run from Γ up to the wave that doubles the primitive cell. A point with * is interpolated, which is least sure for the lowest branches, and can make a real mode imaginary. At ζ = 0 the longitudinal modes have their shift for that direction.", "Wavevectors q are in the reciprocal axes of the conventional cell. After ≡ comes the shortest equivalent one.", "The values leave out spin–orbit coupling.", "The remaining notes are on the crystal's structure and ground state.", "The gap in r²SCAN+rVV10 is typically 20 to 30% too narrow, by our tests.", "With spin–orbit coupling a gap in r²SCAN+rVV10 is usually too narrow, so it needn't be nearer the real one than the gap without."], "caution": "The crystal's structure or ground state is in some doubt; see the notes after the results.", "values": {"has_imaginary_modes": false, "highest_frequency_cm-1": 345, "optical_frequencies_at_gamma_cm-1": [38, 50, 54, 75, 77, 78, 83, 84, 89, 145, 181, 320, 320, 329, 329], "highest_longitudinal_frequency_at_gamma_cm-1": 345, "frequencies_at_zone_boundary_cm-1": {"q = (1, 0, 1/2)": [22, 22, 42, 42, 58, 58, 60, 60, 73, 73, 93, 93, 164, 164, 318, 318, 336, 336], "q = (0, 0, 1/2)": [23, 23, 40, 40, 59, 59, 66, 66, 70, 70, 90, 90, 163, 163, 327, 327, 334, 334], "q = (1, 0, 0) ≡ (0, 1, 0)": [26, 28, 28, 29, 51, 53, 73, 76, 81, 84, 88, 92, 143, 183, 314, 325, 331, 335], "q = (1/2, 1/2, 0)": [28, 42, 48, 49, 52, 66, 75, 76, 81, 82, 94, 102, 132, 180, 317, 322, 332, 332], "q = (1/2, 1/2, 1/2)": [39, 39, 47, 47, 51, 51, 72, 72, 83, 83, 92, 92, 158, 158, 320, 320, 335, 335]}, "dispersion_cm-1": {"(ζ, 0, 0)": {"ζ = 0": [0, 0, 0, 38, 50, 54, 75, 77, 83, 85, 89, 89, 145, 196, 320, 320, 329, 329], "ζ = 1/4*": [11, 12, 34, 51, 53, 61, 75, 76, 81, 84, 89, 95, 139, 190, 319, 321, 330, 330], "ζ = 1/2": [19, 21, 48, 51, 52, 75, 75, 81, 82, 84, 89, 99, 131, 181, 317, 323, 330, 332], "ζ = 3/4*": [24, 27, 42, 51, 52, 57, 73, 75, 84, 86, 87, 91, 138, 181, 315, 324, 331, 334], "ζ = 1": [26, 28, 28, 29, 51, 53, 73, 76, 81, 84, 88, 92, 143, 183, 314, 325, 331, 335]}, "(0, ζ, 0)": {"ζ = 0": [0, 0, 0, 38, 50, 54, 75, 77, 78, 83, 85, 106, 145, 181, 320, 320, 329, 345], "ζ = 1/4*": [9, 16, 28, 37, 50, 54, 69, 76, 78, 81, 91, 100, 144, 182, 318, 322, 329, 343], "ζ = 1/2": [16, 28, 34, 45, 49, 54, 66, 75, 79, 82, 89, 95, 144, 182, 316, 324, 330, 340], "ζ = 3/4*": [22, 30, 31, 38, 49, 53, 68, 80, 80, 80, 87, 93, 143, 183, 314, 324, 330, 336], "ζ = 1": [26, 28, 28, 29, 51, 53, 73, 76, 81, 84, 88, 92, 143, 183, 314, 325, 331, 335]}, "(0, 0, ζ)": {"ζ = 0": [0, 0, 0, 38, 54, 65, 76, 77, 78, 83, 85, 89, 145, 181, 320, 329, 329, 337], "ζ = 1/8*": [6, 10, 14, 36, 56, 64, 74, 75, 77, 83, 84, 89, 146, 180, 321, 329, 329, 337], "ζ = 1/4*": [12, 21, 28, 32, 61, 61, 69, 71, 76, 77, 87, 90, 150, 176, 323, 329, 330, 336], "ζ = 3/8*": [18, 27, 31, 39, 57, 65, 66, 67, 70, 73, 89, 91, 156, 170, 325, 328, 332, 335], "ζ = 1/2": [23, 23, 40, 40, 59, 59, 66, 66, 70, 70, 90, 90, 163, 163, 327, 327, 334, 334]}}, "density_of_states": {"bin_width_cm-1": 20, "percent_of_modes": [1, 13, 16, 19, 17, 0, 1, 4, 4, 1, 0, 0, 0, 0, 0, 5, 17, 0]}, "mean_frequency_cm-1": 132, "mean_frequency_by_element_cm-1": {"Rb": 74, "Au": 75, "S": 246}, "debye_temperature_of_the_mean_frequency_K": 253, "widest_gap_cm-1": 119, "branch_groups": [{"branches": 12, "range_cm-1": [0, 106], "kinetic_energy_percent": {"Rb": 48, "Au": 46}}, {"branches": 2, "range_cm-1": [131, 195], "kinetic_energy_percent": {"S": 87, "Rb": 11}}, {"branches": 4, "range_cm-1": [314, 345], "kinetic_energy_percent": {"S": 89, "Au": 11}}], "zero_point_energy_meV_per_atom": 24.5, "vibrational_free_energy_meV_per_atom": {"50 K": 22, "100 K": 14, "200 K": -17, "298 K": -59, "600 K": -230, "1000 K": -516}, "vibrational_entropy_J_per_K_mol_atoms": {"50 K": 10.8, "100 K": 21.9, "200 K": 36.1, "298 K": 45.3, "600 K": 62.3, "1000 K": 74.9}, "isochoric_heat_capacity_J_per_K_mol_atoms": {"50 K": 13.3, "100 K": 18.4, "200 K": 22.4, "298 K": 23.6, "600 K": 24.6, "1000 K": 24.8}, "isochoric_specific_heat_at_298_K_J_per_g_K": 0.226, "mean_on_site_force_constant_N_per_m": {"Rb": 31, "Au": 128, "S": 135}, "rms_displacement_along_one_axis_at_298_K_Å": {"Rb": 0.168, "Au": 0.15, "S": 0.164}, "rms_displacement_along_one_axis_at_0_K_Å": {"Rb": 0.056, "Au": 0.042, "S": 0.059}, "rms_displacement_by_axis_at_298_K_Å": {"Rb": {"a": 0.174, "b": 0.151, "c": 0.178}, "Au": {"a": 0.159, "b": 0.141, "c": 0.15}, "S": {"a": 0.182, "b": 0.147, "c": 0.162}}}, "structure": {"cell": {"a": 6.547, "b": 8.117, "c": 6.502}, "sites": [["Rb", "4c", 0, 0.3756, 0.25], ["Au", "4a", 0, 0, 0], ["S", "4c", 0, 0.7962, 0.25]], "relaxed_in": "r²SCAN+rVV10", "starting_structure": "a measured one from the Crystallography Open Database"}, "ground_state": {"method": "r²SCAN+rVV10", "program": "dft", "energy_above_hull_meV_per_atom": 0, "magnetic_order": "none"}, "notes_on_the_results": {"notes": ["The zone's boundary is listed only where a wave doubles the cell. The softest mode there has 55% of its kinetic energy on Au, 32% on Rb and 14% on S, and moves the atoms mostly along a.", "The remaining notes are on the crystal's structure and ground state.", "Learned potentials relaxed some other structures of this formula and put them higher, and DFT didn't calculate them, so one may still be lower."]}, "run_times": {"this_property": ["r²SCAN+rVV10 single point, 9 runs (6 atoms, 128 k-points): 10 to 18 s each on 4 vCPUs (AMD EPYC), summing to 2.2 min.", "r²SCAN+rVV10 single point, 34 runs: from 10 s (12 atoms, 64 k-points) to 25 s (24 atoms, 32 k-points) on 16 vCPUs (AMD EPYC), summing to 8.5 min.", "r²SCAN DFPT permittivity and Born charges with their ground state (6 atoms, 96 k-points, further k-points of its own for the field's response): 10 s on 16 vCPUs (AMD EPYC).", "phonopy, phonon spectrum and thermal properties from given force constants (6 atoms): 1 s on 4 vCPUs (Intel Xeon).", "phonopy, phonon density of states from given force constants (6 atoms): 1 s on 4 vCPUs (Intel Xeon).", "phonopy, phonon dispersion from given force constants (6 atoms): 1 s on 4 vCPUs (Intel Xeon).", "Together these used 2.5 vCPU-hours."]}}